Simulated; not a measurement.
{"formula": "Ca2ZnBiAs", "space_group": "P2_1/m", "property": "electronic permittivity and Born charges", "method": {"name": "HSE06 perturbation theory, with the ions held, on the structure from r²SCAN+rVV10", "program": "dft", "known_error": "In our tests of HSE06 on 19 crystals without moments, the electronic permittivity was typically 2% from the measured one, and at worst 35% too low."}, "notes": ["The structure's stability wasn't tested in HSE06.", "The values leave out spin–orbit coupling.", "The remaining notes are on the crystal's structure and ground state.", "Without spin–orbit coupling, the gap in r²SCAN+rVV10 of a compound of Pb, Bi or Po can be far wider than the real one, as it is in PbTe and Bi₂Te₃.", "With spin–orbit coupling a gap in r²SCAN+rVV10 is usually too narrow, so it needn't be nearer the real one than the gap without."], "caution": "Some of these results are doubtful; see the notes after them.", "values": {"electronic_permittivity": null, "refractive_index": null, "principal_refractive_indices": null, "birefringence": null, "reflectance_below_the_gap": null, "electronic_polarisability_Å3_per_formula_unit": null, "electronic_permittivity_tensor": null, "born_charges_e": null}, "structure": {"cell": {"a": 7.471, "b": 4.366, "c": 8.913, "beta": 105.8}, "sites": [["Ca", "2e", 0.1857, 0.25, 0.3964], ["Ca", "2e", 0.2244, 0.25, 0.9764], ["Zn", "2e", 0.511, 0.25, 0.7321], ["Bi", "2e", 0.7073, 0.25, 0.302], ["As", "2e", 0.8354, 0.25, 0.8213]], "relaxed_in": "r²SCAN+rVV10", "starting_structure": "a calculated one from the Alexandria database"}, "ground_state": {"method": "r²SCAN+rVV10", "program": "dft", "energy_above_hull_meV_per_atom": 63, "magnetic_order": "none"}, "notes_on_the_results": {"notes": ["Those differ slightly, which adds to the error of any difference between the runs, and can by itself fail a check.", "The numbers that follow are only as calculated, and are too unsure to count as results. The response to a field didn't converge with the k-points of our usual mesh, and no finer one was run.", "Electronic permittivity ε∞, with the ions held: 11.91 along b, and from 8.24 to 10.08 in the plane of a and c, with a mean of 10.08. Well below the gap and above the vibrations, the mean gives a refractive index of 3.174, and the birefringence is 0.581.", "Born charges in e, as means over directions: Ca1 +2.28, Ca2 +2.45 (principal values +2.25, +2.31 and +2.79), Zn +1.40 (principal values −0.19, +1.95 and +2.44), Bi −2.90 (principal values −3.99, −2.71 and −1.99), As −3.23 (principal values −4.03, −2.94 and −2.74).", "Where the gap without exact exchange is narrow or closed, as it is here, HSE06's electronic permittivity can be far off."]}, "run_times": {"this_property": ["HSE06 single point (10 atoms, 32 k-points): 28 s on 16 vCPUs (Intel Xeon).", "HSE06 DFPT permittivity and Born charges with their ground state (10 atoms, 32 k-points): 12 min on 32 vCPUs (AMD EPYC).", "r²SCAN DFPT permittivity and Born charges with their ground state (10 atoms, 32 k-points): 77 s on 16 vCPUs (Intel Xeon).", "r²SCAN DFPT permittivity and Born charges with their ground state (10 atoms, 140 k-points, further k-points of its own for the field's response): 3.4 min on 16 vCPUs (AMD EPYC).", "Together these used 7.5 vCPU-hours."]}}